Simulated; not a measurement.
{"property": "core-level binding energies and their shifts (XPS)", "surface": "bare α-quartz SiO₂(0001), closed by siloxane bridges", "species": "The face's own top atoms, with nothing added.", "structure_from": "r²SCAN+rVV10 in our DFT code relaxed it.", "series": ["Core levels of bare oxides, changing the oxide", "Core levels of α-quartz SiO₂(0001), changing how the surface is ended"], "slab": "The slab was cut from the bulk crystal, with five planes of Si. Its lowest layers are held at the bulk's places, and their cut bonds are capped with OH. Its top was annealed with the learned potential PET-MAD-S 1.6, and r²SCAN+rVV10 then chose among several forms. Here its cell has 35 Si, 77 O and 14 H in all, on 1.44 nm². Its highest filled level lies at its back.", "definition": "A binding energy is the energy that takes one electron out of that atom's core shell, with the other electrons relaxed and the nuclei held, as in the main line of an X-ray photoelectron spectrum (XPS). It counts from the clean face's vacuum level, with the substrate's own lines held where they are on the clean face, as spectra are aligned in practice. A measured spectrum counts from the sample's Fermi level, and so lies several eV lower, so it's the distances between the lines here, the substrate's included, that compare with one. A shift is this line less the other, so that a positive one is a higher binding energy. Its initial-state part is the change in the depth of the shell's Kohn–Sham level without a hole, and its final-state part is the rest, which is negative where the hole is better screened. Satellites, multiplets and vibrations are left out.", "method": "Plane-wave PAW DFT in VASP 6.6.1, in r²SCAN, HSE06 and PBEsol, all on that one structure, with a cutoff of 450 eV, real-space projectors, Gaussian smearing of 0.05 eV, the Γ point, and the Coulomb kernel cut off across the vacuum. The PAW files are Si_GW, O and H. Each energy is the difference of two self-consistent total energies, with and without the hole (ΔSCF). The hole is spherical and has no spin, and the rest of the core is frozen. The runs have no spin. The electron leaves the slab. Our own classical correction turns the thin slab, with a hole in every cell, into a thick solid with one hole. It treats the hole as a charge in a layered dielectric (after Komsa and Pasquarello, Phys. Rev. Lett. 110, 095505, 2013), whose permittivity is the slab's own answer to a field in r²SCAN. With a hole the bands' fillings are held, with few or no empty bands, so VASP's warnings of too few bands and of their order are expected. The energy is minimised until a step gains under 3 meV, or for at most 16 steps (twice, if those still gain over 30), in PBEsol from the ground state's orbitals, and then in each other functional from the last one's. That aims at the state which grows out of the ground state, though where the hole pulls an empty level down, electrons can drift into it. Charges are Bader's, from critic2, and count the hole's own. They're only a rough guide to a shift, since a hole makes its atom's basin swell, and the border between two atoms of one element moves easily. A bond here is a distance within about 0.4 Å of the sum of two covalent radii.", "scale": "The calculation gives only differences, so each functional is made to match one measured line of each element, which no shift depends on: O 1s at 539.9 eV in H2O gas (as given by Ozaki et al., 2016); Si 2p3/2 at 107.1 eV in SiH4 gas (our estimate from the 107.3 eV that Ozaki et al., 2016 give for Si 2p, which we take for the doublet's centre).", "known_errors": "Our lab check was on OH, water and small molecules on oxides, half of them on TiO₂. r²SCAN missed 14 measured shifts between two lines of one element in one sample by 0.30 eV on average, or 11% of their mean size (HSE06 by 0.31 eV and PBEsol by 0.29 eV), and by 1.1 at most, and had the right sign in 14 of the 14 of 0.2 eV or more. It missed 4 distances between lines of unlike elements by 0.34 eV on average, or 0.16% (HSE06 by 0.26 eV and PBEsol by 0.53 eV), and by 0.5 at most. That met our own marks. It had no case like this one, with such a species on this sort of substrate, so these values' errors may be larger. On the molecules by which we chose the PAW files, r²SCAN's shifts differed on average from those of all-electron PySCF, whose whole core relaxes, by 0.03 eV for O (2%; 8 molecules; 0.05 eV in the final-state part alone) and 0.18 eV for Si (7%; 6 molecules; 0.11 eV in the final-state part alone). In tests on a few insulators and semiconductors, a line moved by 0.03 eV on average and 0.16 at most with the holes twice as far apart, at the same coverage (21 holes, in PBEsol); by 0.03 eV on average and 0.10 at most with a thicker slab (9 holes, in PBEsol); by 0.01 eV on average and 0.08 at most with a finer k-mesh (15 holes, in PBEsol); by 0.03 eV on average and 0.13 at most with a cutoff of 600 eV and exact projectors (9 holes, in r²SCAN). Between our thin slabs of one compound, the distance of the substrate's own lines from each other varies by up to about 0.4 eV (0.7 in SrTiO₃). A line also depends on its structure: bonds 0.02 Å shorter moved one molecule's Hf 4f by 0.22 eV.", "substrate": {"about": "Its own lines are of a hole on one atom near the clean slab's middle, which is only 4 Å under its outermost atoms, moved by their initial-state shifts to the mean of that element's atoms there.", "binding_energy_eV": {"Si 2p3/2": {"r²SCAN": 108.99, "HSE06": 109.04, "PBEsol": 108.74}, "O 1s": {"r²SCAN": 538.31, "HSE06": 538.3, "PBEsol": 538.28}}, "standard_deviation_of_those_atoms'_levels_in_r²SCAN_eV": {"Si": 0.04, "O": 0.07}, "electronic_permittivity_in_the_slab's_middle_in_r²SCAN": 2.4}, "lines": [{"line": "O 1s", "atom": "O1", "which_is": "O bonded to 2 Si", "atoms_like_it_with_itself": 21, "bond_lengths_ang": {"Si": [1.6, 1.61]}, "height_over_the_clean_face's_outermost_heavy_atom_ang": -0.1, "binding_energy_eV": {"r²SCAN": 538.64, "HSE06": 538.63, "PBEsol": 538.63}, "shifts": [{"from": "the substrate's own line", "eV": {"r²SCAN": 0.32, "HSE06": 0.33, "PBEsol": 0.35}, "initial-state_part_in_r²SCAN_eV": 0.05, "final-state_part_in_r²SCAN_eV": 0.27}], "in_r²SCAN": {"bader_charge_without_and_with_the_hole_e": [-1.6, -0.88], "range_of_the_like_atoms'_initial-state_shifts_from_this_one_eV": [-0.06, 0.08], "correction_for_the_hole's_images_already_included_eV": 2.17}}, {"line": "Si 2p3/2", "atom": "Si2", "which_is": "Si bonded to 4 O", "atoms_like_it_with_itself": 14, "bond_lengths_ang": {"O": [1.6, 1.61, 1.61, 1.62]}, "height_over_the_clean_face's_outermost_heavy_atom_ang": -0.6, "binding_energy_eV": {"r²SCAN": 108.89, "HSE06": 108.94, "PBEsol": 108.67}, "shifts": [{"from": "the substrate's own line", "eV": {"r²SCAN": -0.09, "HSE06": -0.09, "PBEsol": -0.06}, "initial-state_part_in_r²SCAN_eV": -0.24, "final-state_part_in_r²SCAN_eV": 0.15}], "in_r²SCAN": {"bader_charge_without_and_with_the_hole_e": [3.22, 3.5], "range_of_the_like_atoms'_initial-state_shifts_from_this_one_eV": [0.0, 0.05], "correction_for_the_hole's_images_already_included_eV": 2.14}}, {"line": "O 1s", "atom": "O3", "which_is": "O bonded to 2 Si", "atoms_like_it_with_itself": 14, "bond_lengths_ang": {"Si": [1.62, 1.62]}, "height_over_the_clean_face's_outermost_heavy_atom_ang": -2.2, "binding_energy_eV": {"r²SCAN": 538.23, "HSE06": 538.22, "PBEsol": 538.21}, "why_no_shift": "In this thin slab it's one of the atoms that set the substrate's own line.", "in_r²SCAN": {"bader_charge_without_and_with_the_hole_e": [-1.62, -0.91], "range_of_the_like_atoms'_initial-state_shifts_from_this_one_eV": [0.0, 0.1], "correction_for_the_hole's_images_already_included_eV": 2.07}}], "agreement_of_the_functionals": {"shifts_whose_sign_they_agree_on": 1, "shifts_whose_sign_they_disagree_on": 0, "other_shifts_within_0.1_eV_of_zero_in_one_or_more": 1, "their_mean_span": "0.03 eV, or 13% of the shifts' mean size"}, "structure": {"about": "In Å, with z along the outward normal. The atoms with lines are numbered, and the slab's nearest atoms follow.", "cell_ang": [[12.878, 0.0, 0.0], [-6.439, 11.153, 0.0], [0.0, 0.0, 18.0]], "atoms": ["O1 0.00 0.00 0.00", "Si2 -5.13 3.01 -0.55", "O3 -9.85 4.53 -2.17", "O -4.09 4.17 -0.15", "Si 1.35 -0.65 -0.56", "Si -0.53 1.42 -0.55", "O -6.58 3.29 0.08", "O -4.60 1.59 0.00", "Si -11.10 4.17 -3.13", "O -5.25 2.94 -2.17", "Si -9.73 4.60 -0.55", "O -12.41 4.28 -2.19", "O -11.01 5.16 -4.40", "O -1.98 1.70 0.08", "O 2.62 0.10 0.08", "O -0.65 1.34 -2.17", "O 1.42 -2.21 -0.15", "O 0.50 2.57 -0.15", "O -8.70 5.76 -0.15", "O -11.18 4.88 0.08", "O -9.20 3.19 0.00", "O 1.39 -0.50 -2.19", "O -11.08 2.67 -3.72", "O -7.81 2.68 -2.19", "Si -7.85 2.53 -0.56", "Si -3.25 0.94 -0.56", "Si -4.17 5.72 -0.56"]}, "run_times": ["the ground state of a slab in VASP, in PBEsol and then r²SCAN and then HSE06, with its answer to a field (126 atoms): 1,541 s on 16 vCPUs (AMD EPYC).", "a core hole of a slab in VASP, in PBEsol and then r²SCAN and then HSE06, 5 runs (126 atoms): 617 to 5,351 s each on 16 vCPUs (AMD EPYC, Intel Xeon)."]}